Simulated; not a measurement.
{"formula": "Hf2In", "space_group": "I4/mmm", "property": "relaxed structure and formation energy", "method": {"name": "r²SCAN", "program": "dft", "known_error": "On alloys and other crystals with few anions or none in our tests, it missed measured formation enthalpies by 0.05 eV per atom and volumes by 1.5% on average. Its competing phases and elements may have used one too. Put on one zero, their energies agreed within 0.13 meV per atom in nine of ten, but about one magnetic run in fifty ended in another state."}, "notes": ["A learned potential took the relaxation's first steps, and DFT finished it. No distortion of lower symmetry was looked for, except any that an order of spins or orbitals brings, so the crystal may be unstable against one.", "The values with spin–orbit coupling rest on a further run, with no atom moved. All the others leave it out.", "The hull is built from a list of measured and predicted phases of these elements, in the same method. Most of those were relaxed by a learned potential and then loosely by DFT, which in a few left the potential's cell as it was.", "In our tests the cohesive energies of 22 transition metals missed by 0.4 eV per atom on average, and a compound carries its elements' errors in proportion.", "The states at the Fermi level are averaged over about 0.1 eV.", "The formation energy is relative to hcp Hf and tetragonal In."], "values": {"formation_energy_eV_per_atom": -0.221, "energy_above_hull_meV_per_atom": 0, "cohesive_energy_eV_per_atom": 5.26, "band_gap_eV": 0.0, "states_at_fermi_level_per_eV_per_atom": 0.9, "unenhanced_sommerfeld_coefficient_mJ_per_K2_per_mol_of_atoms": 2.13, "density_g_per_cm3": 11.89, "volume_Å3_per_atom": 21.97, "magnetic_order": "none", "formation_energy_with_spin_orbit_eV_per_atom": -0.222, "band_gap_with_spin_orbit_eV": 0.0, "states_at_fermi_level_with_spin_orbit_per_eV_per_atom": 0.91, "dimensions_of_bonding": 3, "is_polar": false, "nearest_neighbours_Å": {"Hf–Hf": 3.09, "In–In": 3.09}, "neighbours": {"Hf": "8 Hf at 3.09 Å and 4 In at 3.22 Å [cuboctahedron]", "In": "4 In at 3.09 Å and 8 Hf at 3.22 Å [cuboctahedron]"}, "lowest_mixture_of_other_formulas": [{"formula": "Hf5In3", "space_group": "P4/mmm", "share_of_atoms": 0.667, "formation_energy_eV_per_atom": -0.231, "structure_is_from": "Alexandria"}, {"formula": "Hf3In", "space_group": "I4/mmm", "share_of_atoms": 0.333, "formation_energy_eV_per_atom": -0.185, "structure_is_by_analogy": true}], "energy_above_that_mixture_meV_per_atom": -5}, "structure": {"cell": {"a": 3.091, "c": 13.8}, "sites": [["Hf", "4e", 0, 0, 0.329], ["In", "2a", 0, 0, 0]], "relaxed_in": "r²SCAN", "before_relaxation": {"source": "a guess, made by putting other elements into another crystal's structure, and relaxing or resizing it with learned potentials", "space_group": "I4/mmm", "cell": {"a": 3.101, "c": 13.603}, "sites": [["Hf", "4e", 0, 0, 0.3295], ["In", "2a", 0, 0, 0]]}}, "notes_on_the_results": {"notes": ["Another structure of this formula, one built by analogy with a form of Hf₂Tl, in space group I4/mmm too, with much the same sites, lies 6 meV per atom above the crystal.", "The relaxed crystal is itself among the listed phases, one built by analogy with a form of Hf₂Tl.", "No lower state came from starting with parallel or opposed spins."]}, "run_times": {"relaxation_and_ground_state": ["The learned potential PET-MAD, first guess at the structure, which DFT may not use (3 atoms): 7 s on 4 vCPUs (Intel Xeon).", "r²SCAN single point, 15 runs: from 7 s (3 atoms, 512 k-points, spin-polarised, light settings) to 19 s (6 atoms, 256 k-points, spin-polarised, light settings) on 4 vCPUs (AMD EPYC), summing to 3.0 min.", "r²SCAN relaxation (3 atoms, 576 k-points, 5 steps): 8 s on 4 vCPUs (AMD EPYC).", "r²SCAN relaxation (3 atoms, 3,087 k-points, 5 steps): 12 s on 16 vCPUs (AMD EPYC).", "r²SCAN single point with band energies (3 atoms, 675 k-points, bands at 283 k-points): 14 s on 4 vCPUs (AMD EPYC).", "r²SCAN single point with density of states (3 atoms, 3,087 k-points): 13 s on 4 vCPUs (AMD EPYC).", "r²SCAN+SOC single point with density of states (3 atoms, 3,087 k-points): 17 s on 16 vCPUs (AMD EPYC).", "Together these used 22 vCPU-minutes."]}}